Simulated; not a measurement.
{"formula": "Fe2RuBr8", "space_group": "C2/m", "property": "refractive index and optical absorption", "method": {"name": "r²SCAN+U+rVV10 by independent particles, moved to HSE06's gap, without excitons, local fields, phonons or spin–orbit coupling", "program": "dft", "known_error": "We have no test on magnets, and in our tests on 54 other crystals with direct gaps over 1.2 eV, it missed the refractive index measured below the gap by 3% on average."}, "notes": ["HSE06 can hold up moments and open a false gap in a compound that is really a metal, as many with one d electron or a mixed valence are.", "The onsets share the error of HSE06's gap. In our tests on 44 magnetic insulators of 3d metals, HSE06 missed the measured gap, mostly an edge of absorption, by 0.7 eV on average, and was usually too wide.", "The remaining notes are on the crystal's structure and ground state.", "r²SCAN+U+rVV10 can choose the wrong magnetic order, or give one to a crystal that really has none."], "caution": "Some of these results are doubtful; see the notes after them.", "values": {"refractive_index_at_long_wavelengths": 2.28, "electronic_permittivity": 5.23, "refractive_index_at_589_nm": 2.04, "refractive_index_at_589_nm_by_polarisation": {"at 13° from c": 1.07, "along b": 2.12, "at 13° from a": 2.92}, "birefringence_at_long_wavelengths": 0.493, "birefringence_at_589_nm": 1.85, "abbe_number": null, "onset_of_direct_absorption_at_1_per_μm_eV": 1.89, "onset_above_band_gap_eV": 0.38, "onset_of_direct_absorption_at_10_per_μm_eV": 1.95, "direct_absorption_at_589_nm_per_μm": 3.1, "efficiency_of_an_ideal_solar_cell_0.5_μm_thick_by_direct_absorption_percent": 19.6}, "structure": {"cell": {"a": 13.156, "b": 7.785, "c": 6.119, "beta": 90.88}, "sites": [["Fe", "4i", 0.162, 0, 0.6175], ["Ru", "2a", 0, 0, 0], ["Br", "4i", 0.1629, 0, 0.2237], ["Br", "4i", 0.333, 0, 0.706], ["Br", "8j", 0.0734, 0.2387, 0.7682]], "relaxed_in": "r²SCAN+U+rVV10 (U = 2.5 eV on Fe)", "starting_structure": "a calculated one from the Alexandria database"}, "ground_state": {"method": "r²SCAN+U+rVV10", "program": "dft", "energy_above_hull_meV_per_atom": 90, "magnetic_order": "antiferromagnetic"}, "notes_on_the_results": {"notes": ["Every transition is moved up by 1.11 eV, which makes the least direct gap 1.51 eV, as in HSE06. That is also its band gap.", "The transition across r²SCAN+U+rVV10's least direct gap is forbidden or nearly so: its Kane energy 2|p|²/m is under 0.01 eV. The first transition at that point whose mean Kane energy is 1 eV or more lies 2.97 eV higher.", "Direct absorption that is under 1 per μm, but can still matter in a thick piece, begins at the least direct gap of 1.51 eV.", "Some polarisation reaches 1 per μm at 1.80 eV, and at 2.35 eV all of them do, a spread of 0.54 eV. The first polarisation lies at 23° from c and the last at 38° from a, 74° apart. In between, the strongest absorption falls back to 0.93 per μm, at 2.20 eV.", "Up to 9 eV, the mean ε₂, smoothed by 0.1 eV, has 5 peaks, of which the lowest in energy and the most prominent are 3.1 at 2.0 eV, 8.0 at 2.5 eV, 4.1 at 4.0 eV and 3.6 at 5.7 eV.", "Light of 589 nm lies above the direct gap, so the index there is the real part of a complex one, which we haven't tested and which can change fast with the wavelength. The mean index doesn't rise from 656 nm to 486, where it is 2.98 and 1.87, so it has no Abbe number.", "The mean indices, the absorption, its onsets and the efficiency are from n and k averaged over the three principal polarisations, whose permittivities are the eigenvalues of the complex tensor. The electronic permittivity is the mean of those eigenvalues in the static limit, and so needn't be the mean index squared. At 589 nm the three polarisations have indices of 1.07, 2.12 and 2.92, and coefficients 4πk/λ of 7.4, 1.4 and 0.52 per μm. The onsets that are given for single polarisations are for linear ones, which needn't be these. Where the polarisations differ much, a real film or powder can be far from their mean, depending on its grains' size and orientation.", "Sunlight (AM1.5G) offers 28.7 mA/cm² above the band gap of 1.51 eV, of which a film 500 nm thick on a mirror, with no reflection at its front, absorbs 17.7. With only the radiative loss of a perfect absorber with that gap, a film's efficiency would be 19.6%. That is as uncertain as the absorption near the edge.", "The shift exceeds the gap that it corrects, so the strength of the absorption near the edge is uncertain. Where that absorption is strong, the index is uncertain too, even at long wavelengths. In a magnet one shift for all transitions is crude, and those within an ion's own shell, which colour many such crystals, are missing. Local fields would lower the index and the absorption most for light polarised perpendicular to its chains.", "The remaining notes are on the crystal's structure and ground state.", "The crystal's relaxation moved far from the starting structure.", "The crystal has moments on Ru, which has no U, and in our tests on such compounds the gap in r²SCAN+U+rVV10 was typically a third of HSE06's.", "The ground state leaves out spin–orbit coupling, which is strong on Ru, and can change or remove the moments, and with them the order and any gap."]}, "run_times": {"this_property": ["HSE06 single point with band energies (22 atoms, 18 k-points, bands at 6 k-points, spin-polarised): 80 s on 32 vCPUs (Intel Xeon).", "r²SCAN+U+rVV10 single point with independent-particle optics (22 atoms, 72 k-points, 36-point k-mesh for the optics, 245 bands, k·p interpolation between the k-points, spin-polarised): 1.8 min on 16 vCPUs (AMD EPYC).", "r²SCAN+U+rVV10 single point with independent-particle optics (22 atoms, 72 k-points, 1 k-point for the optics, 59 empty bands, spin-polarised): 2.9 min on 16 vCPUs (Intel Xeon).", "Together these used 2.0 vCPU-hours."]}}